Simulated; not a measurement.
{"material": "Fe(110) on NiGe(111) (MnP structure)", "family": "metal films on silicides and a germanide", "design": {"metal": "Fe(110)", "substrate": "NiGe(111)"}, "interface": "Fe(110) on NiGe(111) (MnP structure)", "metal_structure": "bcc", "model": "A clean film on a clean face, at 0 K. It is strained to a common cell with at least six of its atoms to a layer, and never to a smaller one or a multiple of that, even where the two lattices match, so it usually meets the face at many different sites. The work of adhesion is the work to part them, or twice the metal's surface energy if that is less. The contact angle follows from it by the Young–Dupré equation.", "method": "r²SCAN+rVV10 with PAW at 450 eV, in the DFT code. The learned potential PET-MAD searched for the face's reconstruction and the film's placing, and DFT relaxed the lowest that it found, with the ceramic's lower half held and the film's outer layers rigid. There is no dipole correction. Each material's crystal and surface energy, and an insulator's band edges, were calculated once beforehand, and aren't among this design's timed runs.", "check_against_measurements": {"summary": "No measurement of wetting was found for these crystals, so the values are unchecked. On insulating oxides and halides, the same method's changes were 0.73 J/m² off, against 0.84 for predicting none.", "properties": {}}, "warnings": ["PET-MAD has no spin and distorts iron films, so this placing is little better than random. A defect left in the film can lower the work by about 0.25 J/m².", "The pair was screened for reactions by a potential with no spin, which can miss this metal's."], "work_of_adhesion_J_per_m2": 3.38, "work_to_part_J_per_m2": 3.38, "work_to_part_before_sides_relax_J_per_m2": 3.69, "work_to_part_by_PET_MAD_J_per_m2": 4.04, "given_back_as_sides_relax_J_per_m2": {"film": 0.08, "ceramic": 0.23}, "contact_angle_degrees": 79, "metal_surface_energy_J_per_m2": 2.84, "ceramic_surface_energy_mean_of_both_faces_J_per_m2": 1.65, "first_layer_above_highest_ceramic_atom_angstrom": 1.87, "first_layer_to_nearest_ceramic_atom": {"Fe–Ge": {"least_angstrom": 2.37, "mean_angstrom": 2.48, "film_atoms": 7, "film_atoms_near_the_least": 6, "near_means_within_angstrom": 0.35}, "Fe–Ni": {"least_angstrom": 2.45, "mean_angstrom": 2.93, "film_atoms": 7, "film_atoms_near_the_least": 3, "near_means_within_angstrom": 0.35}}, "in_the_top_angstrom_of_a_cell_of_the_bare_face": "3 Ge", "area_angstrom2": 40.8, "film_principal_strains": [0.0695, -0.0542], "angle_as_laid_between_film_shortest_in_plane_bond_and_face_shortest_repeat_degrees": 20.7, "k_mesh": [4, 4, 1], "crystals": ["NiGe is indexed in Pnma, with a = 5.301 Å, b = 3.433 Å, c = 5.782 Å, as DFT relaxed it. It started from the Crystallography Open Database's entry 9008935, which PET-MAD relaxed first."], "structure_relaxed_by_PET_MAD": {"cell_angstrom": [[6.315, 0.0, 0.0], [-1.866, 6.46, 0.0], [0.0, 0.0, 27.243]], "elements": ["Ge", "Ni", "Ge", "Ge", "Ni", "Ge", "Ni", "Ni", "Ge", "Ni", "Ge", "Ge", "Ni", "Ge", "Ni", "Ni", "Ge", "Ni", "Ge", "Ge", "Ni", "Ge", "Ni", "Ni", "Ge", "Ni", "Ge", "Ge", "Ni", "Ge", "Ni", "Ni", "Fe", "Fe", "Fe", "Fe", "Fe", "Fe", "Fe", "Fe", "Fe", "Fe", "Fe", "Fe", "Fe", "Fe", "Fe", "Fe", "Fe", "Fe", "Fe", "Fe", "Fe", "Fe", "Fe", "Fe", "Fe", "Fe", "Fe", "Fe"], "positions_angstrom": [[0.499, 2.986, 5.5], [-1.172, 4.635, 5.874], [0.329, 6.414, 5.765], [2.953, 5.435, 5.924], [-0.063, 0.759, 6.163], [4.33, 2.28, 6.201], [2.106, 1.978, 6.999], [1.155, 4.58, 7.229], [-1.139, 4.244, 8.124], [3.351, 5.814, 8.326], [0.335, 1.18, 8.425], [2.929, 0.144, 8.519], [4.348, 1.981, 8.674], [2.541, 3.539, 8.74], [0.274, 3.192, 9.642], [-0.708, 5.805, 9.914], [3.355, 5.47, 10.67], [3.359, 0.479, 10.843], [4.788, 2.32, 10.961], [1.225, 1.325, 11.496], [2.515, 3.202, 11.005], [0.632, 4.688, 11.509], [4.71, 4.291, 12.166], [5.498, 0.605, 12.424], [3.224, 0.165, 14.214], [1.044, 1.302, 13.949], [2.243, 3.433, 14.748], [5.383, 2.561, 13.876], [0.255, 4.559, 13.888], [-1.861, 5.571, 14.232], [2.482, 4.933, 12.942], [3.277, 2.134, 13.031], [4.168, 2.219, 15.931], [6.544, 2.987, 15.906], [5.953, 5.34, 16.22], [4.173, 7.142, 16.038], [3.593, 4.565, 16.339], [8.316, 6.138, 16.411], [8.335, 1.364, 16.135], [4.671, 1.09, 17.915], [6.968, 1.854, 17.913], [5.23, 3.584, 17.741], [4.446, 5.865, 17.942], [9.296, 2.735, 17.895], [7.59, 4.324, 17.695], [6.747, 6.589, 17.999], [4.59, 2.542, 19.725], [7.03, 3.465, 19.725], [5.594, 5.311, 19.725], [4.159, 7.156, 19.725], [3.154, 4.388, 19.725], [8.035, 6.233, 19.725], [8.466, 1.619, 19.725], [4.088, 1.158, 21.743], [6.528, 2.08, 21.743], [5.092, 3.926, 21.743], [3.657, 5.772, 21.743], [8.968, 3.003, 21.743], [7.532, 4.849, 21.743], [6.097, 6.695, 21.743]]}, "structure_relaxed_by_DFT": {"cell_angstrom": [[6.315, 0.0, 0.0], [-1.866, 6.46, 0.0], [0.0, 0.0, 27.243]], "elements": ["Ge", "Ni", "Ge", "Ge", "Ni", "Ge", "Ni", "Ni", "Ge", "Ni", "Ge", "Ge", "Ni", "Ge", "Ni", "Ni", "Ge", "Ni", "Ge", "Ge", "Ni", "Ge", "Ni", "Ni", "Ge", "Ni", "Ge", "Ge", "Ni", "Ge", "Ni", "Ni", "Fe", "Fe", "Fe", "Fe", "Fe", "Fe", "Fe", "Fe", "Fe", "Fe", "Fe", "Fe", "Fe", "Fe", "Fe", "Fe", "Fe", "Fe", "Fe", "Fe", "Fe", "Fe", "Fe", "Fe", "Fe", "Fe", "Fe", "Fe"], "positions_angstrom": [[0.499, 2.986, 5.5], [-1.172, 4.635, 5.874], [0.329, 6.414, 5.765], [2.953, 5.435, 5.924], [-0.063, 0.759, 6.163], [4.33, 2.28, 6.201], [2.106, 1.978, 6.999], [1.155, 4.58, 7.229], [-1.139, 4.244, 8.124], [3.351, 5.814, 8.326], [0.335, 1.18, 8.425], [2.929, 0.144, 8.519], [4.348, 1.981, 8.674], [2.541, 3.539, 8.74], [0.274, 3.192, 9.642], [-0.708, 5.805, 9.914], [3.375, 5.478, 10.681], [3.361, 0.466, 10.855], [4.8, 2.316, 10.928], [1.205, 1.301, 11.494], [2.489, 3.198, 10.992], [0.599, 4.69, 11.521], [4.731, 4.258, 12.17], [5.462, 0.67, 12.472], [3.443, 0.285, 14.115], [1.107, 1.077, 13.996], [2.028, 3.242, 14.395], [5.51, 2.607, 14.016], [0.21, 4.777, 14.019], [-2.019, 5.512, 14.171], [2.446, 4.938, 12.856], [3.408, 2.184, 12.932], [4.346, 2.084, 16.182], [6.757, 2.962, 16.222], [5.374, 4.856, 16.286], [4.01, 6.782, 16.248], [3.045, 3.998, 16.4], [7.783, 5.674, 16.244], [8.33, 1.184, 16.268], [3.904, 0.702, 18.218], [6.343, 1.621, 18.245], [4.911, 3.464, 18.268], [3.489, 5.338, 18.279], [8.782, 2.543, 18.271], [7.345, 4.38, 18.246], [5.922, 6.238, 18.262], [4.415, 2.082, 20.253], [6.855, 3.005, 20.253], [5.42, 4.851, 20.253], [3.984, 6.696, 20.253], [2.98, 3.928, 20.253], [7.86, 5.774, 20.253], [8.291, 1.159, 20.253], [3.913, 0.698, 22.272], [6.353, 1.621, 22.272], [4.917, 3.466, 22.272], [3.482, 5.312, 22.272], [8.793, 2.544, 22.272], [7.357, 4.389, 22.272], [5.922, 6.235, 22.272]]}, "notes_on_the_results": {"warnings": ["The ceramic itself would cleave for less than the work of adhesion, at 3.30 J/m²."]}, "run_times": ["search of a film's placings with PET-MAD (60 atoms): 68 s on 16 vCPUs (AMD EPYC).", "r²SCAN+rVV10 relaxation of a slab, 5 runs (28 to 60 atoms): 66 to 3,054 s each on 16 vCPUs (AMD EPYC, Intel Xeon)."]}